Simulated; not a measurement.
{"formula": "AgGaSe2", "space_group": "Pmn2_1", "property": "relaxed structure and formation energy", "method": {"name": "r²SCAN+rVV10", "program": "dft", "known_error": "On compounds with a large volume per atom in our tests, it missed measured formation enthalpies by 0.06 eV per atom and volumes by 1.7% on average. Its competing phases and elements may have used any of our builds. Put on one zero, their energies agreed within 0.13 meV per atom in nine of ten, but about one magnetic run in fifty ended in another state."}, "notes": ["A learned potential took the relaxation's first steps, and DFT finished it. No distortion of lower symmetry was looked for, except any that an order of spins or orbitals brings, so the crystal may be unstable against one.", "The hull is built from a list of measured and predicted phases of these elements, in the same method. Most of those were relaxed by a learned potential and then loosely by DFT, which in a few left the potential's cell as it was.", "In our tests the cohesive energies of 22 transition metals missed by 0.4 eV per atom on average, and a compound carries its elements' errors in proportion.", "A label such as Se1 counts that element's sites, in the structure's order.", "The formation energy is relative to fcc Ag, α-Ga and trigonal Se.", "r²SCAN+rVV10 puts Cu's and Ag's filled d levels too high, so such a compound's gap is typically 0.6 to 1.1 eV too narrow, and can close."], "caution": "Some of these results are doubtful; see the notes after them.", "values": {"formation_energy_eV_per_atom": -0.425, "energy_above_hull_meV_per_atom": 90, "cohesive_energy_eV_per_atom": 3.33, "band_gap_eV": 0.0, "states_at_fermi_level_per_eV_per_atom": 0.02, "unenhanced_sommerfeld_coefficient_mJ_per_K2_per_mol_of_atoms": 0.06, "density_g_per_cm3": 5.62, "volume_Å3_per_atom": 24.78, "magnetic_order": "none", "dimensions_of_bonding": 3, "is_polar": true, "nearest_neighbours_Å": {"Ga–Se": 2.3, "Ag–Se": 2.6}, "neighbours": {"Ag": "4 Se (2 at 2.60, 1 at 2.62 and 1 at 2.64 Å) [AgSe₄ tetrahedron, angles 103 to 115°]", "Ga": "4 Se (1 at 2.30, 1 at 2.46 and 2 at 2.52 Å) [GaSe₄ tetrahedron, angles 107 to 115°]", "Se1": "3 Ga (1 at 2.46 and 2 at 2.52 Å) and 1 Ag at 2.64 Å", "Se2": "1 Ga at 2.30 Å and 3 Ag (2 at 2.60 and 1 at 2.62 Å)"}, "shortest_distances_of_other_pairs_Å": {"Ag–Ga": 3.9}, "lowest_mixture_of_other_formulas": [{"formula": "AgGa5Se8", "space_group": "C2", "share_of_atoms": 0.636, "formation_energy_eV_per_atom": -0.638, "structure_is_by_analogy": true}, {"formula": "Ag9GaSe6", "space_group": "P2_13", "share_of_atoms": 0.364, "formation_energy_eV_per_atom": -0.222, "structure_is_from": "the Materials Project"}], "energy_above_that_mixture_meV_per_atom": 62}, "measured": ["Measured on AgGaSe2 (I-42d): band gap 1.8 eV (powder, optical band gap).", "Measured on AgGaSe2 (I-42d): band gap 1.8 eV.", "Measured on AgGaSe2 (I-42d): band gap 1.83 eV (direct).", "Measured on AgGaSe2 (I-42d): cohesive energy 3.651 eV per atom (mass spectrometry).", "Measured on AgGaSe2 (I-42d): density 5.71 g/cm³ (single crystal).", "Measured on AgGaSe2 (chalcopyrite, I-42d): density 5.84 g/cm³ (X-ray).", "Measured on AgGaSe2 (I-42d): formation enthalpy -239.4 kJ/mol, or -0.6203 eV/atom (298 K, EMF).", "Measured on GaAgSe2 (I-42d): volume 24.42 Å³/atom (diffraction)."], "structure": {"cell": {"a": 4.056, "b": 8.348, "c": 5.857}, "sites": [["Ag", "2a", 0, 0.1417, 0], ["Ga", "2a", 0, 0.6294, 0.0336], ["Se", "2a", 0, 0.3902, 0.28], ["Se", "2a", 0, 0.8703, 0.2235]], "relaxed_in": "r²SCAN+rVV10", "before_relaxation": {"source": "a calculated one from the Alexandria database", "space_group": "Pmn2_1", "cell": {"a": 4.174, "b": 8.436, "c": 5.948}, "sites": [["Ag", "2a", 0, 0.1348, 0], ["Ga", "2a", 0, 0.6265, 0.0406], ["Se", "2a", 0, 0.3856, 0.2866], ["Se", "2a", 0, 0.8684, 0.2349]]}}, "notes_on_the_results": {"notes": ["The states at the Fermi level are averaged over about 0.1 eV. Its bands overlap so little that this average may be what gives it most of them, so they and the Sommerfeld coefficient are only rough.", "Through its 4 Se, Ag shares corners with 6 Ag (Ag–Se–Ag 103 to 110°) and 6 Ga. Through its 4 Se, Ga shares corners with 6 Ag and 6 Ga (Ga–Se–Ga 107 to 113°).", "The crystal lies 90 meV per atom above another structure of this formula, a measured one (COD 1509351) in space group I-42d. That structure has a formation energy of −0.515 eV per atom and 24.5 Å³ per atom, and is listed with 8 atoms in its primitive cell. On its own mesh of k-points, that structure's gap is 0.8 eV in r²SCAN+rVV10 (a full calculation, which looks between those k-points, may find it up to 1 eV narrower, or closed).", "No lower state came from starting with parallel spins.", "It has no gap, as the valence and conduction bands overlap, by at least 0.10 eV."]}, "run_times": {"relaxation_and_ground_state": ["The learned potential PET-MAD, first guess at the structure, which DFT may not use (8 atoms): 15 s on 4 vCPUs (AMD EPYC).", "r²SCAN+rVV10 single point, 5 runs (8 atoms): from 16 s (168 k-points, light settings) to 34 s (432 k-points) on 4 vCPUs (AMD EPYC), summing to 2.0 min.", "r²SCAN+rVV10 relaxation (8 atoms, 210 k-points, 6 steps): 17 s on 16 vCPUs (AMD EPYC).", "r²SCAN+rVV10 single point with band energies, 2 runs (8 atoms, 240 k-points): 18 s (bands at 212 k-points) and 35 s (bands at 641 k-points) on 16 vCPUs (AMD EPYC).", "r²SCAN+rVV10 single point with band energies (8 atoms, 240 k-points, bands at 15 k-points): 20 s on 4 vCPUs (AMD EPYC).", "Together these used 29 vCPU-minutes."]}}